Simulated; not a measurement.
{"material": "amorphous Sb₃₂Si₁₃Te₅₅", "nominal_atomic_percent": {"Sb": 32.0, "Si": 13.0, "Te": 55.0}, "how_its_cells_were_made": "A learned potential (a NEP) cooled 6 melts of about 100 atoms (starting temperature 1200 K) at 0.7 K/ps, under 0.3 GPa, and another, PET-MAD, annealed them. VASP, in r²SCAN+rVV10 without spin, then relaxed each glass's atoms and volume at 0 K. The melts were cooled under a load, which was chosen to bring six trial glasses near their measured densities. So fast a quench leaves more disorder than a real glass has, and the composition may really crystallise or unmix.", "cell": "Number 6 of 6. One cell's values scatter about the glass's.", "atoms_in_the_cell": {"Sb": 32, "Si": 13, "Te": 55}, "structure": {"method": "A learned potential's quench, last relaxed in r²SCAN+rVV10 by our DFT code.", "cubic_cell_side_angstrom": 15.271, "positions_angstrom": {"Sb": [[7.4, 8.42, 8.12], [8.98, 11.4, 6.57], [2.77, 2.97, 10.04], [13.96, 5.93, 6.12], [3.31, 1.94, 6.19], [9.42, 13.73, 10.12], [12.84, 4.45, 0.04], [11.44, 0.27, 14.99], [2.02, 8.07, 8.72], [6.58, 8.62, 0.0], [7.01, 3.68, 11.68], [0.95, 13.8, 8.58], [10.32, 0.49, 4.3], [6.71, 6.67, 3.97], [10.6, 1.99, 1.83], [2.17, 8.91, 4.83], [10.45, 8.16, 5.21], [0.82, 2.7, 1.97], [7.26, 3.93, 0.16], [8.34, 14.81, 14.22], [13.83, 14.09, 0.53], [6.85, 4.46, 7.76], [3.92, 5.47, 13.12], [8.11, 12.18, 0.2], [2.14, 12.74, 13.26], [4.59, 4.66, 3.96], [12.63, 8.14, 12.06], [1.06, 6.86, 3.03], [13.81, 2.03, 9.08], [2.08, 10.34, 1.1], [13.23, 2.1, 13.62], [8.42, 2.02, 8.25]], "Si": [[4.56, 10.95, 9.18], [10.45, 11.1, 15.07], [8.87, 7.92, 1.03], [3.77, 13.19, 6.12], [13.63, 12.93, 13.37], [11.34, 12.34, 3.59], [10.43, 8.76, 14.77], [0.02, 5.34, 11.11], [5.62, 12.3, 12.67], [5.29, 7.85, 2.11], [3.19, 0.7, 3.86], [10.93, 4.6, 7.57], [13.67, 14.0, 11.21]], "Te": [[5.38, 13.06, 10.26], [4.3, 5.3, 10.25], [9.41, 10.21, 9.04], [12.85, 5.3, 11.67], [12.89, 8.16, 14.89], [2.12, 13.13, 0.79], [1.3, 3.7, 12.57], [8.4, 6.25, 9.54], [9.19, 14.08, 7.35], [10.35, 3.44, 9.73], [1.15, 4.49, 4.56], [4.36, 10.1, 2.9], [15.24, 10.97, 13.31], [9.02, 4.6, 5.89], [12.56, 6.94, 3.81], [2.09, 10.81, 9.55], [8.95, 9.46, 3.02], [5.97, 2.57, 5.39], [6.72, 6.3, 13.43], [0.75, 0.28, 3.46], [0.27, 0.41, 11.06], [4.69, 13.91, 3.9], [0.21, 10.29, 3.2], [13.8, 12.37, 9.28], [13.22, 3.23, 2.58], [3.93, 10.55, 13.33], [7.6, 0.82, 10.67], [7.71, 0.98, 1.31], [12.58, 3.11, 6.38], [12.72, 14.26, 4.42], [15.13, 0.65, 7.05], [5.43, 14.4, 14.02], [9.12, 5.54, 1.83], [11.7, 10.77, 5.65], [12.34, 11.27, 1.51], [4.13, 15.06, 7.81], [11.42, 11.85, 12.83], [11.62, 0.21, 10.79], [1.33, 12.65, 5.91], [5.54, 8.88, 10.19], [5.21, 11.13, 6.72], [9.15, 3.18, 13.52], [9.05, 13.37, 3.34], [4.63, 6.81, 6.0], [4.87, 2.79, 13.39], [0.56, 4.35, 8.8], [0.86, 7.71, 11.27], [11.9, 6.9, 7.97], [9.84, 7.89, 12.46], [0.28, 0.95, 14.79], [0.18, 5.37, 14.99], [7.86, 11.25, 12.78], [3.92, 2.13, 1.96], [3.32, 6.49, 1.25], [15.17, 8.63, 6.86]]}}, "density": {"method": "The volume that VASP's r²SCAN+rVV10 gave after the learned potential's quench.", "known_error": "It was about 4% under the measured density in 32 chalcogenide glasses and films.", "g_per_cm3": 5.26}, "thermal_conductivity": {"method": "Calculated by the harmonic theory of Allen and Feldman, in r²SCAN+rVV10 without spin, by our plane-wave PAW DFT code. That relaxed the cell's atoms again at its volume, to 0.003 eV/Å, and found its force constants by perturbation theory, at 300 eV and Γ. They were interpolated to 4×4×4 wavevectors, with the long-ranged forces of the Born charges. A mode's diffusivity sums its couplings to the others by the heat flux, and we gave that sum's delta function a Gaussian's standard deviation of 0.29 meV, which is four spacings of the lower half of the modes. The modes have Bose–Einstein statistics, and the structure is frozen at every temperature. Anharmonicity, the long free paths of sound waves, any electrons' heat and a film's interfaces are left out.", "known_error": "It usually reads low, and it failed its check on changes. For about 35 chalcogenide glasses and films at room temperature, it gave a median of about 0.75 of the measured value, and 0.6 to 1.15 for eight in ten. Most bulk selenides read about 0.7, as did Ge₂Sb₂Te₅, the best-measured film, while one laboratory's films and two Te-rich glasses mostly read high. It followed the changes among bulk Ge–Ga–Se glasses, but among like tellurides it did worse than assuming none. Other temperatures are unchecked, and many such glasses soften or crystallise below 600 K.", "cautions": ["Some of these results are doubtful; see the notes after them."], "at_300_k_w_per_m_k": 0.141, "along_x_y_and_z_at_300_k_w_per_m_k": [0.158, 0.141, 0.124], "by_temperature_w_per_m_k": {"100 K": 0.133, "150 K": 0.138, "200 K": 0.14, "250 K": 0.141, "300 K": 0.141, "400 K": 0.142, "500 K": 0.142, "600 K": 0.142}, "notes_on_the_results": {"cautions": ["In this cell, some interpolated modes away from Γ are imaginary, and are left out."]}}, "dielectric_response": {"method": "Perturbation theory in r²SCAN+rVV10 by our DFT code, on one shifted k-point, with the ions' part from the harmonic modes at Γ. One soft mode can dominate that part in a cell.", "known_error": "These weren't checked against measurements, and defect levels in a quenched cell's gap can inflate them. In 99 chalcogenide cells the electronic constant was a median 6% above that of a method in VASP, and the static one 9%. In this cell, the program warned that the k-points may be too few for this response.", "electronic_dielectric_constant": 15.3, "static_dielectric_constant": 35.2, "mean_born_charges_e": {"Sb": 1.9, "Si": 1.72, "Te": -1.51}}, "run_times": ["r²SCAN+rVV10 relaxation, perturbation theory with a field and Allen–Feldman sums in our DFT code (100 atoms): 2,923 s on 16 vCPUs (AMD EPYC)."]}